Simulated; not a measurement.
{"formula": "CrCoIr2", "space_group": "Pmm2", "property": "optical response and colour of a metal", "method": {"name": "r²SCAN", "program": "dft", "known_error": "In our tests on 21 metals, its reflectance near 633 nm missed the measured one by 4 percentage points in the median, but by 19 to 28 in copper, TiN and AuAl₂, and in an earlier test by 38 in VN."}, "notes": ["The spectrum is that of independent particles, without local fields or spin–orbit coupling. The free electrons' damping isn't calculated, but taken as 0.1 eV. The transitions between bands are smeared by 0.1 eV, and their lifetimes, which would smooth peaks and dips, are left out.", "A reflectance is a flat surface's at normal incidence, and the colour is that of its mirror reflection in daylight. They and ε are means over polarisations. The film is free-standing and has that mean ε, and the sunlight is AM1.5G. The sphere is far smaller than the wavelength, and a value for a range is a mean over photon energy.", "These are the figures of the magnetic order that is given, and can change much with that order. The plasma energy and colour can be far off if the moments are false.", "The lowest plasmon is taken as the first energy at which ε₁ rises through zero with an ε₂ under 2, or under 5 if that zero is sharp.", "The remaining notes are on the crystal's structure and ground state.", "r²SCAN puts the magnetic metals Cr, Fe and Co too low in energy beside many of their compounds, so one that has been made can seem unstable, most of all where that element is among its competing phases.", "r²SCAN can give a metal moments that are too large, or that the real one lacks, and can choose the wrong order."], "caution": "The crystal's structure or ground state is in some doubt; see the notes after the results.", "values": {"unscreened_plasma_energy_of_free_electrons_eV": 5.34, "least_unscreened_plasma_energy_over_polarisations_eV": 4.44, "polarisation_of_plasmon_and_onset": "along a", "lowest_plasmon_eV": null, "interband_onset_eV": null, "reflectance_percent": {"450 nm": 64, "550 nm": 65, "633 nm": 67, "650 nm": 67}, "permittivity_at_633_nm": {"ε1": -5.2, "ε2": 44}, "interband_ε2": {"0.5 eV": 79, "0.75 eV": 58, "1 eV": 52, "1.25 eV": 45, "1.5 eV": 45, "2 eV": 42, "3 eV": 25, "5 eV": 9.1}, "plasmonic_quality_−ε1/ε2_at_633_nm": 0.12, "colour_CIELAB": {"L*": 85, "a*": 1, "b*": 1, "C*": 2}, "sunlight_absorbed_by_an_opaque_piece_percent": 33, "daylight_through_a_10_nm_film_percent": 11, "width_of_hyperbolic_range_eV": 0.0, "absorption_of_a_small_sphere_in_water_um2_per_um3": {"400 to 700 nm": 8.1, "700 to 1350 nm": 3.0}, "mean_interband_ε2_from_800_to_2500_nm": 53}, "structure": {"cell": {"a": 2.739, "b": 4.197, "c": 4.525}, "sites": [["Cr", "1a", 0, 0, 0], ["Co", "1b", 0, 0.5, 0.3382], ["Ir", "1c", 0.5, 0, 0.4853], ["Ir", "1d", 0.5, 0.5, 0.8493]], "relaxed_in": "r²SCAN", "starting_structure": "a calculated one from the Open Quantum Materials Database"}, "ground_state": {"method": "r²SCAN", "program": "dft", "energy_above_hull_meV_per_atom": 113, "magnetic_order": "ferrimagnetic", "kind_of_order_is_decided_in_this_method": false}, "notes_on_the_results": {"notes": ["The free electrons' plasma energy is 5.34 eV (6.0 along a, 5.4 along b and 4.4 along c). The plasmon is given for light polarised along a, where the crystal conducts best. That polarisation's ε₁ first rises through zero at 1.26 eV, but with an ε₂ of 37 that is too damped to count as a plasmon. That polarisation has no plasmon up to 24 eV.", "For light polarised along a, the ε₂ of the transitions between bands is already over 1 at 0.3 eV, the lowest energy that is looked at, so no onset is given.", "At 633 nm, by axis, ε is −4.7 + 47i along a, −11 + 42i along b and 0.20 + 42i along c. Depending on the polarisation, it reflects 68% along a, 69% along b and 65% along c, a contrast of 4 points.", "The absorption of a small sphere of it in water has no strong, clear peak between 0.5 and 5 eV, but rises to 51 μm² per μm³ by 5 eV. The sphere's plasmon needs ε₁ near −3.5 and a small ε₂.", "From 0.77 eV to 1.97 eV, ε₁ is negative for one polarisation and positive for another. But to count as hyperbolic it has to be larger in size than ε₂ in both, and no such range is 0.05 eV wide. Within that stretch it comes nearest at 0.96 eV, where ε is −17 + 47i along a, −10 + 67i along b and 18 + 52i along c.", "The remaining notes are on the crystal's structure and ground state.", "Another structure of this formula, one from OQMD in space group Pmmn, lies 61 meV per atom below the crystal.", "The magnetic order is undecided, since the lowest states are too close to rank with confidence."]}, "run_times": {"this_property": ["r²SCAN single point with independent-particle optics (4 atoms, 4,096 k-points, 74 bands, k·p interpolation between the k-points, spin-polarised): 2.4 min on 16 vCPUs (Intel Xeon)."]}}